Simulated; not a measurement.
{"reaction": "[Cr(NH₃)₃(H₂O)₃]³⁺ + NH₃ ⇌ [Cr(NH₃)₄(H₂O)₂]³⁺ + H₂O", "what": "Binding of NH₃, to give Cr(III) with 4 × ammonia, at a net charge of +3", "ligand": {"name": "ammonia", "as_a_neutral_molecule": "NH₃", "SMILES_without_its_movable_protons,_and_with_its_donors_numbered": "[NH3:1]"}, "about": "An equilibrium in water at 25 °C and infinite dilution, of the sort that decides what wet etches, cleans and polishes dissolve and keep in solution. A complex here has one central atom, and is given in its lowest form found, with whatever number of bound waters that has. Ions and ligands are crossed to fill series, so many of these species would really precipitate, polymerise or react further, or form too slowly to be seen, and none of that is considered.", "series": ["Binding of NH₃, to give M(III) with 4 × ammonia, at a net charge of +3", "Binding of L, with a charge of 0, to give Cr(III) with 4 × L, at a net charge of +3", "Binding of NH₃, to give Cr(III) with n × ammonia, at a net charge of +3"], "method": {"solvent": "There are two models of the water, both inside a continuum. The fuller one gives each solute 12 explicit outer waters, beyond any that are bound to its centre. The other has no outer waters. The continuum has no hydrogen bonds, and hydrates small or highly charged ions too weakly, so without outer waters a reaction that neutralises charge is often too favourable by many powers of ten.", "structures": "The learned potential OrbMol-v2, with a cheap continuum and corrections from DFT, searched the number of bound waters, the donors, the protons' places, the shape and the conformation. The lowest forms were then relaxed in B3LYP-D4 by PySCF, in C-PCM water with SMD's radii, with def2-SVP on H to F, def2-TZVP on heavier atoms (less the main groups' f functions), and diffuse functions on N, chalcogens and halogens. They were ranked by their free energy in ωB97M-V, the main method, less 8 kJ/mol for each bound water, which is our estimate of its gain from outer waters. The lowest was given outer waters, as were any close second and any likely form with one or two more bound waters, which may last only among outer ones. The lowest of those was then taken, by that method and the potential's vibrations, or by DFT's own where those were in doubt. It's used in every method. The model with no outer waters uses the form from which that cluster was begun, which needn't be its own lowest. Except under its clusters, a species is described below as it is with no outer waters.", "outer_waters": "The learned potential searched about 250 arrangements of the outer waters on that form, and B3LYP-D4 relaxed the whole of the likeliest cluster in which the solute keeps its protons and ligands. Its vibrations are from one-sided differences of DFT's forces, less the potential's estimate of their anharmonic error. A solute X has the chemical potential of X(H₂O)₁₂, less that of (H₂O)₁₂ at a twelfth of the liquid's concentration. One minimum so stands for the liquid's many arrangements. Bound waters may come off as it relaxes, which leaves more than 12 outer ones, and those further ones are subtracted at water's own chemical potential. The solute's conformation isn't searched again among the waters, so it may keep an inner hydrogen bond that they would really open. A free ligand, or an ion with only water's ligands, usually has the mean of two or three independent searches. Any CCSD(T) value with outer waters is ωB97M-V's, plus what CCSD(T) changes in the reaction without them, in which each proton is for this counted as H₃O⁺ less H₂O. There is none if a species has another form among the waters.", "free_energies": "All methods share the terms for nuclear motion: a rigid rotor with B3LYP-D4's unscaled harmonic vibrations, from differences of its forces, with Grimme's free-rotor entropy for modes under about 100 cm⁻¹. Small imaginary wavenumbers, which waters' nearly free turns often give, count as real. The terms include the spin's multiplicity and the symmetry number, which for a complex and its clusters is that of its donors on the nearest ideal polyhedron, halved if it's chiral and its ligand isn't. A linear complex has the whole molecule's, if that is larger. Other forms, conformers and orbital degeneracy aren't counted. Solutes are at 1 mol/L, and water is the pure liquid.", "energies": "Final energies are single points by PySCF, in the def2-TZVPD basis with density fitting, in SMD's continuum of water at 25 °C, with SMD18's radii for Br and I and at least 2 Å for each metal. Elements past Kr have def2's scalar-relativistic core potentials, and there is no other relativity, no spin–orbit coupling and no counterpoise correction. The second continuum is C-PCM, with 1.2 times the van der Waals radii (1.32 Å for H, and at least 2.4 Å for metals) and no surface tensions. The values in a vacuum are on the same structures. There most ions with two or more negative charges don't bind their last electrons, which only the basis holds in. Open shells are unrestricted. Several fillings of the centre's open shell were tried where its levels lie close.", "water": "With outer waters, a water molecule's chemical potential is the step from (H₂O)₁₂ to (H₂O)₁₃, by the means of about 16 searches of each. Without them, it's that of one molecule in the continuum, at 55.34 mol/L.", "properties": "Charges, spins and Wiberg's bond orders are of ωB97M-V's orbitals in SMD, in intrinsic atomic orbitals that are built on the free atoms' Hartree–Fock orbitals. The frontier levels are that calculation's too, where the lowest empty one is often a diffuse state, and the dipole is about the centre of mass.", "tests": "Of 464 species that were searched again with twice the starts, 13 came out over 14 kJ/mol lower with outer waters, which is 2.5 powers of ten in a constant, and 13 as much higher. The largest fall was 25 kJ/mol. Of 925 searches of outer waters on ions that had several, 1 ended over 25 kJ/mol above their middle one, or the lower of two. Such a stray is left out, but wouldn't be noticed in a complex with a ligand, which nearly always has only one. In 189 reactions with no outer waters, ωB97M-V/def2-QZVPPD was 2.9 kJ/mol from the main method on average (4.2% of their free energies' mean size). In 189 reactions with no outer waters, ωB97M-V by Psi4 was 0.9 kJ/mol from the main method on average (1.3% of their free energies' mean size).", "runs": "The runs below include those on rival forms, whose warnings needn't apply to the forms that are used."}, "results": [{"model": "with 12 outer waters", "equation": "[Cr(NH₃)₃(H₂O)₃]³⁺ + NH₃ ⇌ [Cr(NH₃)₄(H₂O)₂]³⁺ + H₂O", "known_error": "Against 553 binding constants that were measured, or follow from measured constants, ωB97M-V's values with 12 outer waters were 2.5 powers of ten off on average (50% of their mean size), with a mean error of +1.8. The other methods' average misses were: PBE0-D3(BJ) 3.3, r²SCAN-D4 2.9, CCSD(T) 2.5 (on 131). Between like-charged cases that differ only in the ion or the ligand, the 2741 changes were off by 67% of their measured mean size, and 92% of the 1754 of a power of ten or more had the right sign. Within one oxidation state, the 2708 changes were off by 67% of their measured mean size, and 92% of the 1736 of a power of ten or more had the right sign. The check of ωB97M-V, whose marks were 2 powers of ten, 50% and 85%, was missed. For the 270 with a ligand that we class, like this one, as binding by one donor, the mean error was +0.3, with a standard deviation of 1.9. For the 16 with this ion, the mean error was +0.8, with a standard deviation of 3.0. For the 23 with this ligand, the mean error was +1.3, with a standard deviation of 1.1. Too few have this case's charges to give an error for those.", "scatter": "Independent searches of one solute's outer waters scatter by about 6 kJ/mol, which here is a standard deviation of about 1.5 in the value.", "log₁₀ K of binding": {"ωB97M-V": 3.9, "PBE0-D3(BJ)": 3.8, "r²SCAN-D4": 2.4}, "agreement": "The 3 methods agree in sign, and span 1.5, or 38% of ωB97M-V's value. They share the structures and the model of the water, whose errors aren't in that spread."}, {"model": "with no outer waters", "equation": "[Cr(NH₃)₃(H₂O)₃]³⁺ + NH₃ ⇌ [Cr(NH₃)₄(H₂O)₂]³⁺ + H₂O", "known_error": "Against 553 binding constants that were measured, or follow from measured constants, ωB97M-V's values with no outer waters were 9.3 powers of ten off on average (185% of their mean size), with a mean error of +9.3. The other methods' average misses were: PBE0-D3(BJ) 10.0, r²SCAN-D4 10.1, LC-ωPBE-D3(BJ) 10.4, CCSD(T) 9.1 (on 188). Between like-charged cases that differ only in the ion or the ligand, the 2741 changes were off by 121% of their measured mean size, and 93% of the 1754 of a power of ten or more had the right sign. Within one oxidation state, the 2708 changes were off by 120% of their measured mean size, and 93% of the 1736 of a power of ten or more had the right sign. The check of ωB97M-V, whose marks were 2 powers of ten, 50% and 85%, was missed. For the 270 with a ligand that we class, like this one, as binding by one donor, the mean error was +6.9, with a standard deviation of 5.1. For the 16 with this ion, the mean error was +14.1, with a standard deviation of 9.2. For the 23 with this ligand, the mean error was +3.0, with a standard deviation of 1.5. Too few have this case's charges to give an error for those.", "log₁₀ K of binding": {"ωB97M-V": 6.3, "PBE0-D3(BJ)": 7.2, "r²SCAN-D4": 6.5, "LC-ωPBE-D3(BJ)": 7.4}, "agreement": "The 4 methods agree in sign, and span 1.1, or 17% of ωB97M-V's value. They share the structures and the model of the water, whose errors aren't in that spread.", "in_another_continuum": {"ωB97M-V in C-PCM": 7.0}}], "free_energy's_parts_kJ_per_mol": {"ωB97M-V energy in a vacuum": -63.0, "ωB97M-V SMD solvation": 14.8, "B3LYP-D4 nuclear motion, with spin and symmetry": 12.2, "total with no outer waters": -36.0, "ωB97M-V change to the model with outer waters": 13.6, "total with 12 outer waters": -22.4}, "species": [{"species": "[Cr(NH₃)₃(H₂O)₃]³⁺", "spin": "quartet", "spins_tried": ["quartet"], "ωB97M-V_⟨S²⟩": 3.772, "coordination_number": 6, "shape": "octahedral", "opposite_each_other": ["H₂O and NH₃", "H₂O and NH₃", "H₂O and NH₃"], "bonds_to_the_centre": [{"donor": "NH₃", "B3LYP-D4_lengths_Å": [2.05, 2.051, 2.051], "ωB97M-V_bond_orders": [0.44, 0.43, 0.44]}, {"donor": "H₂O", "B3LYP-D4_lengths_Å": [2.042, 2.042, 2.043], "ωB97M-V_bond_orders": [0.3, 0.3, 0.3]}], "ωB97M-V_charges_e": {"Cr": 1.55, "NH₃, on average": 0.29, "H₂O, on average": 0.2}, "ωB97M-V_spin_on_the_centre": 3.05, "most_positive_proton": {"on": "O", "ωB97M-V_charge_e": 0.451, "B3LYP-D4_bond_length_Å": 0.974}, "ωB97M-V_levels_eV": {"highest filled": -12.135, "lowest empty": -0.014}, "ωB97M-V_dipole_D": 1.9, "ωB97M-V_SMD_solvation_energy_kJ_per_mol": -1898.3, "B3LYP-D4_zero_point_energy_kJ_per_mol": 508.3, "symmetry_number": 3, "searched": {"relaxations by the learned potential": 352, "constitutions ranked by DFT": 7, "forms that DFT began to relax": 7}, "its_clusters_with_outer_waters": [{"hydrogen_bonds_given_to_the_outer_waters": 9, "hydrogen_bonds_taken_from_them": 2, "ωB97M-V_charge_on_them_e": 0.61, "B3LYP-D4_bonds_to_the_centre_Å": {"NH₃": [2.069, 2.07, 2.08], "H₂O": [1.995, 2.017, 2.028]}, "ωB97M-V_chemical_potential_less_that_with_no_outer_waters_kJ_per_mol": -44.7}]}, {"species": "NH₃", "spin": "singlet", "most_positive_proton": {"on": "N", "ωB97M-V_charge_e": 0.304, "B3LYP-D4_bond_length_Å": 1.023}, "ωB97M-V_most_negative_donor's_charge_e": -0.91, "ωB97M-V_levels_eV": {"highest filled": -10.225, "lowest empty": 1.528}, "ωB97M-V_dipole_D": 2.06, "ωB97M-V_SMD_solvation_energy_kJ_per_mol": -13.8, "B3LYP-D4_zero_point_energy_kJ_per_mol": 88.7, "symmetry_number": 3, "searched": {"relaxations by the learned potential": 88, "constitutions ranked by DFT": 1, "forms that DFT began to relax": 1}, "its_clusters_with_outer_waters": [{"hydrogen_bonds_given_to_the_outer_waters": 0, "hydrogen_bonds_taken_from_them": 1, "ωB97M-V_charge_on_them_e": -0.11, "ωB97M-V_chemical_potential_less_that_with_no_outer_waters_kJ_per_mol": 13.4}, {"hydrogen_bonds_given_to_the_outer_waters": 0, "hydrogen_bonds_taken_from_them": 1, "ωB97M-V_charge_on_them_e": -0.12, "ωB97M-V_chemical_potential_less_that_with_no_outer_waters_kJ_per_mol": 7.4}, {"hydrogen_bonds_given_to_the_outer_waters": 1, "hydrogen_bonds_taken_from_them": 1, "ωB97M-V_charge_on_them_e": -0.1, "ωB97M-V_chemical_potential_less_that_with_no_outer_waters_kJ_per_mol": 12.0}]}, {"species": "[Cr(NH₃)₄(H₂O)₂]³⁺", "spin": "quartet", "spins_tried": ["quartet"], "ωB97M-V_⟨S²⟩": 3.773, "coordination_number": 6, "shape": "octahedral", "opposite_each_other": ["H₂O and NH₃", "H₂O and NH₃", "NH₃ and NH₃"], "bonds_to_the_centre": [{"donor": "NH₃", "B3LYP-D4_lengths_Å": [2.056, 2.057, 2.08, 2.081], "ωB97M-V_bond_orders": [0.43, 0.43, 0.38, 0.38]}, {"donor": "H₂O", "B3LYP-D4_lengths_Å": [2.044, 2.046], "ωB97M-V_bond_orders": [0.3, 0.3]}], "ωB97M-V_charges_e": {"Cr": 1.52, "NH₃, on average": 0.27, "H₂O, on average": 0.19}, "ωB97M-V_spin_on_the_centre": 3.07, "most_positive_proton": {"on": "O", "ωB97M-V_charge_e": 0.45, "B3LYP-D4_bond_length_Å": 0.973}, "ωB97M-V_levels_eV": {"highest filled": -11.997, "lowest empty": 0.109}, "ωB97M-V_dipole_D": 0.05, "ωB97M-V_SMD_solvation_energy_kJ_per_mol": -1866.5, "B3LYP-D4_zero_point_energy_kJ_per_mol": 545.6, "symmetry_number": 2, "searched": {"relaxations by the learned potential": 440, "constitutions ranked by DFT": 8, "forms that DFT began to relax": 8}, "B3LYP-D4_harmonic_wavenumbers_cm⁻¹": "47i 5i 60 70 122 160 162 171 199 209 214 228 234 243 246 371 387 426 452 469 475 478 555 659 663 677 695 698 721 727 741 758 833 1278 1281 1300 1308 1572 1573 1575 1577 1578 1582 1583 1585 1603 1620 3429 3431 3434 3437 3532 3533 3535 3536 3539 3540 3541 3541 3720 3721 3791 3794", "B3LYP-D4_atoms_Å": "Cr 0.000 0.000 0.000; N -1.527 0.018 -1.413; H -2.400 0.399 -1.032; H -1.310 0.570 -2.250; H -1.738 -0.932 -1.735; N 0.317 2.008 -0.314; H 0.217 2.276 -1.299; H -0.353 2.578 0.214; H 1.252 2.314 -0.025; N 1.379 -0.463 -1.453; H 2.248 0.074 -1.358; H 1.036 -0.291 -2.404; H 1.641 -1.454 -1.413; N 1.512 -0.042 1.429; H 2.380 0.413 1.126; H 1.216 0.432 2.288; H 1.762 -1.000 1.693; O -1.309 0.456 1.502; O -0.379 -1.993 0.270; H -1.145 -2.246 0.814; H -1.608 -0.267 2.082; H 0.343 -2.602 0.506; H -2.092 1.002 1.316", "its_clusters_with_outer_waters": [{"hydrogen_bonds_given_to_the_outer_waters": 13, "hydrogen_bonds_taken_from_them": 1, "ωB97M-V_charge_on_them_e": 0.58, "B3LYP-D4_bonds_to_the_centre_Å": {"NH₃": [2.063, 2.065, 2.085, 2.086], "H₂O": [2.019, 2.033]}, "ωB97M-V_chemical_potential_less_that_with_no_outer_waters_kJ_per_mol": -29.3}], "the_first_cluster's_B3LYP-D4_atoms_Å": "Cr 0.000 0.000 0.000; N -1.550 -0.064 -1.396; H -2.465 -0.043 -0.934; H -1.522 0.720 -2.061; H -1.522 -0.921 -1.953; N 0.563 1.895 -0.589; H 0.240 2.129 -1.538; H 0.171 2.598 0.043; H 1.587 2.002 -0.567; N 1.318 -0.776 -1.387; H 2.296 -0.550 -1.186; H 1.130 -0.468 -2.353; H 1.264 -1.798 -1.400; N 1.510 0.030 1.438; H 2.314 0.599 1.143; H 1.173 0.409 2.330; H 1.853 -0.917 1.633; O -1.294 0.813 1.319; O -0.474 -1.910 0.510; H -1.325 -2.120 0.992; H -1.026 0.835 2.276; H 0.273 -2.427 0.942; H -2.250 0.517 1.267; O 1.669 -3.037 1.497; H 1.642 -3.862 2.004; H 2.306 -3.190 0.749; O -0.303 0.872 3.803; H -0.442 1.695 4.297; H -0.597 0.166 4.401; O -1.007 -3.594 -1.681; H -0.323 -4.282 -1.691; H -0.748 -2.983 -0.955; O -1.156 -2.350 -4.140; H -2.090 -2.124 -4.266; H -1.115 -2.798 -3.260; O -2.822 -2.599 1.537; H -2.873 -2.984 2.425; H -3.086 -3.316 0.899; O 0.529 -0.224 -4.200; H 1.095 -0.305 -4.982; H -0.095 -0.995 -4.233; O -3.728 -0.115 0.944; H -3.571 -1.050 1.223; H -4.465 0.209 1.484; O -3.307 -4.438 -0.374; H -2.536 -4.205 -0.944; H -4.091 -4.252 -0.914; O -0.631 2.068 -3.319; H -0.940 2.671 -4.011; H -0.211 1.306 -3.787; O 3.406 -3.301 -0.563; H 3.797 -2.421 -0.762; H 2.947 -3.559 -1.377; O 3.498 1.691 -0.127; H 3.958 0.902 -0.487; H 4.190 2.352 0.019; O 4.561 -0.760 -1.041; H 4.790 -0.698 -1.983; H 5.417 -0.842 -0.590"}], "run_times": ["a search by a learned potential (OrbMol-v2, with a cheap continuum), with single points by B3LYP-D4 in C-PCM water in PySCF, 3 runs (3 to 22 atoms): 18 to 227 s each on 8 vCPUs (AMD EPYC, Intel Xeon).", "relaxation of the likeliest forms by B3LYP-D4 in C-PCM water, in PySCF, 2 runs (22 to 23 atoms): 861 to 1,026 s each on 8 vCPUs (Intel Xeon).", "a search by a learned potential (OrbMol-v2, with a cheap continuum), with single points and forces by B3LYP-D4 in C-PCM water in PySCF (22 atoms): 355 s on 8 vCPUs (AMD EPYC).", "relaxation of the likeliest forms by B3LYP-D4 in C-PCM water, in PySCF, 2 runs (3 to 4 atoms): 17 to 23 s each on 4 vCPUs (AMD EPYC).", "vibrations by B3LYP-D4 in C-PCM water, in PySCF, 2 runs (3 to 4 atoms): 5 to 7 s each on 4 vCPUs (AMD EPYC).", "def2-TZVPD single points in PySCF, in four functionals in SMD water, and in ωB97M-V also in C-PCM and a vacuum, 8 runs (3 to 23 atoms): 11 to 628 s each on 4 vCPUs (AMD EPYC).", "vibrations by B3LYP-D4 in C-PCM water, in PySCF, 2 runs (22 to 23 atoms): 378 to 566 s each on 16 vCPUs (AMD EPYC).", "a search of outer waters by a learned potential (OrbMol-v2, with a cheap continuum), 5 runs (40 to 59 atoms): 514 to 1,135 s each on 32 vCPUs (AMD EPYC, Intel Xeon).", "relaxation with outer waters by B3LYP-D4 in C-PCM water, in PySCF, 5 runs (40 to 59 atoms): 252 to 2,290 s each on 16 vCPUs (AMD EPYC, Intel Xeon).", "vibrations with outer waters by B3LYP-D4 in C-PCM water, in PySCF, 10 runs (40 to 59 atoms): 763 to 3,001 s each on 32 vCPUs (AMD EPYC, Intel Xeon).", "def2-TZVPD single points in PySCF, in three functionals in SMD water, 2 runs (58 to 59 atoms): 1,667 to 1,705 s each on 16 vCPUs (AMD EPYC).", "def2-TZVPD single points in PySCF, in three functionals in SMD water, 3 runs (40 atoms): 663 to 699 s each on 8 vCPUs (AMD EPYC).", "a search by a learned potential (OrbMol-v2, with a cheap continuum), with single points by B3LYP-D4 in C-PCM water in PySCF (23 atoms): 130 s on 16 vCPUs (Intel Xeon).", "a search by a learned potential (OrbMol-v2, with a cheap continuum), with single points and forces by B3LYP-D4 in C-PCM water in PySCF (26 atoms): 200 s on 16 vCPUs (Intel Xeon)."]}